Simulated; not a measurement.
{"formula": "PtAgZn6", "space_group": "P-6m2", "property": "orbital make-up of the electronic states", "method": {"name": "r²SCAN, with Löwdin's projections of the states", "program": "our DFT code", "known_error": "In our tests on 61 crystals, our DFT code and VASP agreed within 0.05 eV on a centre and 1 point on a share nine times in ten, but another choice of orbitals often changes a share by 10 to 60% of itself, and typically moves a centre by 0.1 eV, or by 0.3 for an early metal's d and 0.7 for a metal's p."}, "notes": ["Our DFT code projects the states on free atoms' orbitals, made orthogonal by Löwdin's method, and our own script averages over energy, so counts and shares are approximate.", "A shell's centre is the mean energy of the middle 80% of its filled states, over all its element's atoms, and its marks are the means around their 10% and 90% points. Its count includes its share of the bonds, so a formally empty shell has one too.", "In our tests against measurement (in arXiv:1505.05245 and arXiv:2007.11150), r²SCAN put the d states of Zn and Cd 1.6 to 3.2 eV too high.", "Energies are from the Fermi level, and states are counted down to −12 eV, or −17 for Zn 3d. A shell may have gaps between its marks, so its centre is a mean and needn't be a level. Weight in a distant band can pull a mark far out, and the centre too.", "Densities of states are of both spins, and are converged to about 5%, except beside narrow peaks and in dips. Those at the Fermi level are averaged over about 0.1 eV, so beside a steep edge they take in its tail.", "These states are calculated without spin–orbit coupling, which would split Pt 5d."], "caution": "Some of these results are doubtful; see the notes after them.", "structure": {"cell": {"a": 5.466, "c": 4.428}, "sites": [["Pt", "1a", 0, 0, 0], ["Ag", "1d", "1/3", "2/3", 0.5], ["Zn", "3j", 0.5011, 0.4989, 0], ["Zn", "3k", 0.8338, 0.1662, 0.5]], "relaxed_in": "r²SCAN", "starting_structure": "a calculated one from the Alexandria database"}, "values": {"filled_shells": {"Pt 5d": {"electrons_per_atom": 9.4, "centre_eV": -3.62, "lower_mark_eV": -6.0, "upper_mark_eV": -1.9}, "Ag 4d": {"electrons_per_atom": 9.8, "centre_eV": -5.76, "lower_mark_eV": -7.5, "upper_mark_eV": -4.6}, "Zn 3d": {"electrons_per_atom": 10.0, "centre_eV": -7.86, "lower_mark_eV": -8.5, "upper_mark_eV": -7.1}}, "states_at_the_fermi_level_per_eV_per_atom": 0.27, "mean_states_per_eV_per_atom_in_ranges_from_the_fermi_level": {"−1.5 to 0 eV": 0.29, "−0.3 to 0 eV": 0.3, "0 to 0.3 eV": 0.26, "0 to 1.5 eV": 0.21}, "shares_at_the_fermi_level_percent": {"Pt 5d": 11, "Zn 3d": 2, "Ag 4d": 2, "the rest": 85}, "states_at_the_fermi_level_per_eV_per_atom_of_its_element": {"Pt 5d": 0.24, "Ag 4d": 0.04, "Zn 3d": 0.007}}, "ground_state": {"method": "r²SCAN", "program": "our DFT code", "energy_above_hull_meV_per_atom": 48, "magnetic_order": "none"}, "notes_on_the_results": {"notes": ["Within 1.5 eV of the Fermi level the density of states, per eV and atom and averaged over about 0.1 eV, is highest (0.34) at −0.55 eV. Within 1.5 eV of the Fermi level it is lowest (0.15) at the upper end of that range.", "The rest of the states lies in shells that aren't named, such as most elements' outer s, or in no orbital, as between the atoms. At the Fermi level it is so large that the named shells are a poor description. Most metals' empty p shells aren't projected on, so their neighbours' counts and shares take in part of that weight."]}, "run_times": {"this_property": ["Our DFT code, r²SCAN single point with density of states (8 atoms, 8×8×8 k-mesh, 2,940-point k-mesh for the density of states): 48 s on 4 vCPUs (AMD EPYC)."]}}